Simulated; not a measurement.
{"material": "PtGa₂ on InGaP₂(001)", "family": "semiconductors under one contact", "design": {"semiconductor": "InGaP2", "face": "(001)", "contact": "PtGa2"}, "name": "PtGa₂ on InGaP₂(001)", "semiconductor": "InGaP2", "semiconductor_face": "(001)", "contact": "PtGa2", "contact_structure": "fluorite type", "contact_space_group": "Fm-3m", "spin": "none, so any magnetic order is left out", "terminating_element": null, "segregated_element": null, "method": "Periodic cells of alternating semiconductor and contact, each with two interfaces and its own orientation of the contact, which takes the strain. The learned potential PET-MAD chose each cell's endings and arrangement. Our DFT code then relaxed all but the semiconductor's middle in r²SCAN (PAW, 480 eV). A barrier joins r²SCAN's Fermi level to the bulk's HSE06 band edges through the electrostatic potential in that middle, with spin–orbit coupling in the valence edge. It and the interface energy are means of the cell's two interfaces. The interface energy is against the bulk semiconductor and the strained contact, whose strain energy is the learned potential's, at the chemical potentials given, which are in the middle of any range that is left free, and against the pure element for any added atoms. That with no reservoir has each cell at the potentials that favour it least, of those that the two crystals allow with the difference between the two mixed elements held as given. A relaxation has settled once its forces are under 0.12 eV/Å and the next step promises under 0.03 eV, or once they are under 0.35 eV/Å and two steps have gained under 0.03 eV.", "check_against_measurements": {"summary": "The calculated electron barriers were compared with 84 published values, for cleanly laid metals and a few silicides on 16 semiconductors, and their difference between two semiconductors under one contact was 0.42 eV off (root mean square), or 0.38 eV without two partly finished cases. Diamond, SiC, GaN and ZnO were then set aside, as their barriers had been 0.6 to 1.2 eV off in separate checks of changing the contact, and on the other eleven it was 0.30 eV off, against 0.58 eV for predicting none, with barriers that were 0.16 eV too low on average, and nearly 0.4 eV on ZnS, ZnTe and CdTe. The difference between two contacts on one III–V crystal was worse than predicting none, and so was that between two nitrides or other such compounds on Si or Ge. On Ge, counting a later comparison, six of the seven contacts that were calculated under 0.35 eV measure 0.49 to 0.60. The ordered alloys, InAs, GaSb, AlSb, AlP, BP, BAs, BeTe, CdSe, the polar faces of CdS, compound contacts on any of these but Si and Ge, hole barriers, interface energies and the effect of changing the face are unchecked.", "properties": {"electron barrier": {"bar": "missed, with an error in a change of 0.42 eV, against a bar of 0.40 and 1.50 for predicting no change, once two partly finished cases are counted", "least_change_taken_as_resolved": "0.45 eV"}}, "failed": {"a barrier's change between two contacts on one III–V crystal": "an error in a change of 0.22 eV, against a bar of 0.40 and 0.17 for predicting no change", "a barrier's change between two nitrides or other such compounds on Si or Ge": "an error in a change of 0.36 eV, against a bar of 0.40 and 0.26 for predicting no change"}}, "notes": ["every interface is clean and at 0 K; the search lets the outer 3 to 4 Å of each crystal mix, which for a reactive metal can take up most or all of the contact, as that may be only 11 Å thick", "the search is short and can miss the lowest arrangement, and the barriers have no image lowering or band bending", "the k-mesh is shifted to leave out the zone's centre, so states at a band's very edge aren't sampled; a negative barrier means that the Fermi level lies in the band, and its size is rough", "VASP supplied the band edges' small steps from the k-mesh to the true extrema, and the spin–orbit shift", "the two mixed elements' chemical potentials differ as the energies of formation of InP and GaP do, or as nearly as the contact allows", "InGaP₂ is an ordered crystal, which stands for the alloy with equal parts"], "caution": "Some of these results are doubtful; see the notes after them.", "electron_barrier_eV": 1.04, "hole_barrier_eV": 0.69, "hse06_band_gap_eV": 1.73, "interface_energy_J_per_m2": 0.55, "interface_energy_with_no_reservoir_J_per_m2": 0.82, "values_are": "means over the cells", "cells_without_a_result": 0, "barrier_standard_error_eV": 0.1, "barrier_standard_error_is": "from the 0.14 eV by which such a contact's cells usually scatter", "chemical_potentials_against_the_elements_eV": {"In": -0.33, "Ga": -0.62, "P": -0.37, "Pt": -0.65}, "cells": [{"contact_face": "(100)", "contact_strains_percent": [-4.6, -4.6], "area_angstrom2": 64.1, "formula": "Ga48In16P36Pt20", "electron_barrier_eV": 1.11, "hole_barrier_eV": 0.62, "interface_energy_J_per_m2": 0.3, "k_mesh": [4, 4, 1], "largest_force_eV_per_angstrom": 0.068, "relaxation_settled": true, "thickest_mixed_layer_angstrom": 0.0, "contact_atoms": 52, "contact_atoms_over_3.6_angstrom_from_the_semiconductors": 36, "structure_from_the_learned_potential": {"lattice_angstrom": [[8.004, 0.0, 0.0], [0.0, 8.004, 0.0], [1.981, 2.004, 38.223]], "species": ["Pt", "Pt", "Pt", "Pt", "Ga", "Ga", "Ga", "Ga", "Ga", "Ga", "Ga", "Ga", "Pt", "Pt", "Pt", "Pt", "P", "P", "P", "P", "In", "In", "In", "In", "P", "P", "P", "P", "Ga", "Ga", "Ga", "Ga", "P", "P", "P", "P", "In", "In", "In", "In", "P", "P", "P", "P", "Ga", "Ga", "Ga", "Ga", "P", "P", "P", "P", "In", "In", "In", "In", "P", "P", "P", "P", "Ga", "Ga", "Ga", "Ga", "P", "P", "P", "P", "In", "In", "In", "In", "P", "P", "P", "P", "Ga", "Ga", "Ga", "Ga", "P", "P", "P", "P", "Pt", "Pt", "Pt", "Pt", "Ga", "Ga", "Ga", "Ga", "Ga", "Ga", "Ga", "Ga", "Pt", "Pt", "Pt", "Pt", "Ga", "Ga", "Ga", "Ga", "Ga", "Ga", "Ga", "Ga", "Pt", "Pt", "Pt", "Pt", "Ga", "Ga", "Ga", "Ga", "Ga", "Ga", "Ga", "Ga"], "cartesian_positions_angstrom": [[2.005, 1.991, -15.878], [6.007, 5.993, -15.878], [2.005, 5.993, -15.878], [6.007, 1.991, -15.878], [6.01, 3.994, -14.291], [2.009, 3.994, -14.291], [6.011, 7.996, -14.291], [2.009, 7.996, -14.291], [8.009, 6.002, -14.251], [4.007, 2.0, -14.251], [8.009, 2.0, -14.251], [4.007, 6.002, -14.251], [8.012, 4.001, -12.711], [4.01, 4.001, -12.711], [8.012, 8.003, -12.711], [4.01, 8.003, -12.711], [2.01, 4.011, -11.464], [2.01, 0.009, -11.464], [6.012, 0.009, -11.463], [6.012, 4.011, -11.464], [1.999, 2.011, -9.902], [1.999, 6.012, -9.902], [6.001, 6.012, -9.902], [6.001, 2.011, -9.902], [-0.001, 2.006, -8.322], [4.0, 6.008, -8.322], [4.0, 2.006, -8.322], [-0.001, 6.008, -8.322], [0.002, 0.005, -7.03], [0.002, 4.007, -7.03], [4.005, 8.009, -7.03], [4.005, 4.007, -7.03], [6.006, -0.0, -5.707], [6.006, 4.002, -5.708], [2.004, 8.004, -5.708], [2.004, 4.002, -5.708], [6.003, 6.003, -4.164], [6.003, 2.001, -4.164], [2.001, 6.003, -4.164], [2.001, 2.001, -4.164], [8.004, 6.003, -2.616], [0.0, 2.001, -2.616], [4.002, 6.003, -2.616], [4.002, 2.001, -2.616], [0.0, 0.0, -1.308], [0.0, 4.002, -1.308], [4.002, 8.004, -1.308], [4.002, 4.002, -1.308], [6.003, 0.0, 0.0], [6.003, 4.002, 0.0], [2.001, 8.004, 0.0], [2.001, 4.002, 0.0], [6.003, 6.003, 1.549], [6.003, 2.001, 1.549], [2.001, 6.003, 1.549], [2.001, 2.001, 1.549], [8.004, 6.003, 3.098], [0.0, 2.001, 3.098], [4.002, 6.003, 3.098], [4.002, 2.001, 3.098], [0.0, 0.0, 4.406], [0.0, 4.002, 4.406], [4.002, 8.004, 4.406], [4.002, 4.002, 4.406], [6.004, -0.008, 5.702], [6.004, 3.998, 5.703], [2.002, 7.996, 5.702], [2.001, 3.998, 5.702], [6.002, 5.998, 7.274], [6.002, 1.995, 7.271], [2.0, 5.998, 7.274], [2.0, 1.995, 7.271], [-0.001, 1.991, 8.809], [4.001, 5.992, 8.812], [4.001, 1.991, 8.809], [-0.001, 5.992, 8.812], [4.0, 7.994, 10.136], [-0.002, 7.994, 10.136], [4.0, 3.99, 10.137], [-0.002, 3.99, 10.137], [6.001, 7.986, 11.455], [1.999, 3.984, 11.455], [6.001, 3.984, 11.455], [1.999, 7.986, 11.454], [5.997, 1.983, 12.727], [5.997, 5.985, 12.727], [1.995, 1.983, 12.727], [1.995, 5.985, 12.727], [3.994, 1.988, 14.258], [7.996, 1.988, 14.258], [7.996, 5.99, 14.258], [3.994, 5.99, 14.258], [5.995, 3.985, 14.297], [5.995, 7.987, 14.297], [1.993, 3.985, 14.297], [1.993, 7.987, 14.297], [3.99, 3.988, 15.892], [7.992, 3.988, 15.892], [7.992, 7.99, 15.892], [3.99, 7.99, 15.892], [3.992, 5.99, 17.5], [3.992, 1.988, 17.5], [7.994, 5.99, 17.5], [7.994, 1.988, 17.5], [5.993, 3.992, 17.51], [5.993, 7.994, 17.51], [1.991, 3.992, 17.51], [1.991, 7.994, 17.51], [1.988, 1.991, 19.118], [1.988, 5.993, 19.118], [5.99, 1.991, 19.118], [5.99, 5.993, 19.118], [1.989, 3.994, 20.733], [1.989, 7.996, 20.733], [5.991, 3.994, 20.733], [5.991, 7.996, 20.733], [3.991, 1.995, 20.726], [3.991, 5.997, 20.726], [7.993, 1.995, 20.726], [7.993, 5.997, 20.726]]}, "structure_relaxed_in_r2scan": {"lattice_angstrom": [[8.004, 0.0, 0.0], [0.0, 8.004, 0.0], [1.988, 1.993, 38.181]], "species": ["Pt", "Pt", "Pt", "Pt", "Ga", "Ga", "Ga", "Ga", "Ga", "Ga", "Ga", "Ga", "Pt", "Pt", "Pt", "Pt", "P", "P", "P", "P", "In", "In", "In", "In", "P", "P", "P", "P", "Ga", "Ga", "Ga", "Ga", "P", "P", "P", "P", "In", "In", "In", "In", "P", "P", "P", "P", "Ga", "Ga", "Ga", "Ga", "P", "P", "P", "P", "In", "In", "In", "In", "P", "P", "P", "P", "Ga", "Ga", "Ga", "Ga", "P", "P", "P", "P", "In", "In", "In", "In", "P", "P", "P", "P", "Ga", "Ga", "Ga", "Ga", "P", "P", "P", "P", "Pt", "Pt", "Pt", "Pt", "Ga", "Ga", "Ga", "Ga", "Ga", "Ga", "Ga", "Ga", "Pt", "Pt", "Pt", "Pt", "Ga", "Ga", "Ga", "Ga", "Ga", "Ga", "Ga", "Ga", "Pt", "Pt", "Pt", "Pt", "Ga", "Ga", "Ga", "Ga", "Ga", "Ga", "Ga", "Ga"], "cartesian_positions_angstrom": [[2.006, 1.994, -15.849], [6.008, 5.996, -15.849], [2.006, 5.996, -15.849], [6.008, 1.994, -15.849], [6.008, 3.995, -14.25], [2.006, 3.995, -14.25], [6.008, 7.997, -14.25], [2.006, 7.997, -14.25], [8.01, 5.999, -14.254], [4.008, 1.997, -14.254], [8.01, 1.997, -14.254], [4.008, 5.999, -14.254], [8.009, 3.999, -12.684], [4.007, 3.999, -12.684], [8.009, 8.001, -12.684], [4.007, 8.001, -12.684], [2.006, 4.005, -11.469], [2.006, 0.003, -11.469], [6.008, 0.003, -11.469], [6.008, 4.005, -11.469], [2.003, 2.005, -9.917], [2.003, 6.007, -9.917], [6.005, 6.007, -9.917], [6.005, 2.005, -9.917], [0.002, 2.002, -8.357], [4.004, 6.004, -8.357], [4.004, 2.002, -8.357], [0.002, 6.004, -8.357], [0.001, 0.001, -7.04], [0.001, 4.003, -7.04], [4.003, 8.005, -7.04], [4.003, 4.003, -7.04], [6.004, 0.0, -5.722], [6.004, 4.002, -5.722], [2.002, 8.004, -5.722], [2.002, 4.002, -5.722], [6.003, 6.003, -4.164], [6.003, 2.001, -4.164], [2.001, 6.003, -4.164], [2.001, 2.001, -4.164], [8.004, 6.003, -2.616], [0.0, 2.001, -2.616], [4.002, 6.003, -2.616], [4.002, 2.001, -2.616], [0.0, 0.0, -1.308], [0.0, 4.002, -1.308], [4.002, 8.004, -1.308], [4.002, 4.002, -1.308], [6.003, 0.0, 0.0], [6.003, 4.002, 0.0], [2.001, 8.004, 0.0], [2.001, 4.002, 0.0], [6.003, 6.003, 1.549], [6.003, 2.001, 1.549], [2.001, 6.003, 1.549], [2.001, 2.001, 1.549], [8.004, 6.003, 3.098], [0.0, 2.001, 3.098], [4.002, 6.003, 3.098], [4.002, 2.001, 3.098], [0.0, 0.0, 4.406], [0.0, 4.002, 4.406], [4.002, 8.004, 4.406], [4.002, 4.002, 4.406], [6.003, -0.003, 5.723], [6.003, 3.999, 5.723], [2.001, 8.001, 5.723], [2.001, 3.999, 5.723], [6.002, 5.999, 7.28], [6.002, 1.997, 7.281], [2.0, 5.999, 7.28], [2.0, 1.997, 7.281], [-0.001, 1.993, 8.839], [4.001, 5.995, 8.839], [4.001, 1.993, 8.84], [-0.001, 5.995, 8.839], [4.002, 7.995, 10.156], [-0.0, 7.995, 10.156], [4.002, 3.994, 10.156], [-0.0, 3.994, 10.156], [6.002, 7.992, 11.476], [2.0, 3.99, 11.476], [6.002, 3.99, 11.476], [2.0, 7.992, 11.476], [5.998, 1.989, 12.696], [5.998, 5.991, 12.696], [1.996, 1.989, 12.696], [1.996, 5.991, 12.696], [3.996, 1.988, 14.266], [7.998, 1.988, 14.266], [7.998, 5.99, 14.266], [3.996, 5.99, 14.266], [5.995, 3.99, 14.265], [5.995, 7.992, 14.265], [1.993, 3.99, 14.265], [1.993, 7.992, 14.265], [3.994, 3.99, 15.862], [7.996, 3.99, 15.862], [7.996, 7.992, 15.862], [3.994, 7.992, 15.862], [3.993, 5.99, 17.47], [3.993, 1.988, 17.47], [7.995, 5.99, 17.47], [7.995, 1.988, 17.47], [5.994, 3.989, 17.482], [5.994, 7.991, 17.482], [1.992, 3.989, 17.482], [1.992, 7.991, 17.482], [1.992, 1.988, 19.099], [1.992, 5.99, 19.099], [5.994, 1.988, 19.099], [5.994, 5.99, 19.099], [1.993, 3.989, 20.731], [1.993, 7.991, 20.731], [5.995, 3.989, 20.731], [5.995, 7.991, 20.731], [3.993, 1.986, 20.708], [3.993, 5.988, 20.708], [7.995, 1.986, 20.708], [7.995, 5.988, 20.708]]}}, {"contact_face": "(110)", "contact_strains_percent": [1.1, -4.6], "area_angstrom2": 96.1, "formula": "Ga79In31P52Pt28", "electron_barrier_eV": 0.98, "hole_barrier_eV": 0.76, "interface_energy_J_per_m2": 0.8, "rough_electron_barriers_at_the_semiconductors_upper_and_lower_faces_from_the_field_in_its_middle_eV": [0.86, 1.09], "k_mesh": [4, 2, 1], "largest_force_eV_per_angstrom": 0.066, "relaxation_settled": true, "thickest_mixed_layer_angstrom": 0.0, "contact_atoms": 83, "contact_atoms_over_3.6_angstrom_from_the_semiconductors": 58, "structure_from_the_learned_potential": {"lattice_angstrom": [[8.004, 0.0, 0.0], [0.0, 12.006, 0.0], [-0.007, -4.188, 40.882]], "species": ["Ga", "Ga", "Ga", "Ga", "Pt", "Pt", "Pt", "Pt", "Ga", "Ga", "Ga", "Ga", "Pt", "Pt", "Ga", "Ga", "Ga", "Ga", "Ga", "Ga", "Ga", "Ga", "Pt", "Pt", "P", "P", "P", "P", "In", "In", "In", "In", "In", "In", "P", "P", "P", "P", "P", "P", "Ga", "Ga", "Ga", "Ga", "Ga", "Ga", "P", "P", "P", "P", "P", "P", "In", "In", "In", "In", "In", "In", "P", "P", "P", "P", "P", "P", "Ga", "Ga", "Ga", "Ga", "Ga", "Ga", "P", "P", "P", "P", "P", "P", "In", "In", "In", "In", "In", "In", "P", "P", "P", "P", "P", "P", "Ga", "Ga", "Ga", "Ga", "Ga", "Ga", "P", "P", "P", "P", "P", "P", "In", "In", "In", "In", "In", "In", "P", "P", "P", "P", "P", "P", "Ga", "Ga", "Ga", "Ga", "Ga", "Ga", "P", "P", "P", "P", "P", "P", "In", "In", "In", "In", "In", "In", "In", "Ga", "Ga", "Ga", "Ga", "Pt", "Pt", "Ga", "Ga", "Ga", "Pt", "Pt", "Pt", "Pt", "Ga", "Ga", "Ga", "Ga", "Pt", "Pt", "Ga", "Ga", "Ga", "Ga", "Ga", "Ga", "Ga", "Ga", "Ga", "Ga", "Ga", "Ga", "Pt", "Pt", "Pt", "Pt", "Ga", "Ga", "Ga", "Ga", "Ga", "Ga", "Ga", "Ga", "Pt", "Pt", "Pt", "Pt", "Ga", "Ga", "Ga", "Ga", "Ga", "Ga", "Ga", "Ga", "Pt", "Pt", "Pt", "Pt"], "cartesian_positions_angstrom": [[1.995, 7.48, -14.907], [6.0, 4.532, -14.906], [6.0, 7.479, -14.906], [1.995, 4.534, -14.906], [3.994, 2.934, -14.761], [7.996, 9.083, -14.77], [7.998, 2.93, -14.761], [3.995, 9.078, -14.765], [5.997, 1.357, -14.705], [1.997, 10.653, -14.705], [1.997, 1.355, -14.704], [5.996, 10.655, -14.704], [5.98, 6.007, -12.893], [1.974, 6.009, -12.893], [8.003, 10.576, -12.74], [4.001, 10.575, -12.738], [8.0, 1.436, -12.734], [3.998, 1.438, -12.735], [-0.007, 4.298, -12.631], [3.994, 4.301, -12.631], [7.997, 7.72, -12.633], [3.996, 7.717, -12.63], [1.999, 0.003, -12.203], [6.0, 12.009, -12.203], [6.002, 4.055, -11.216], [2.004, 7.961, -11.217], [2.001, 4.056, -11.216], [6.006, 7.961, -11.216], [2.001, 1.706, -10.03], [5.999, 10.311, -10.03], [6.003, 1.706, -10.029], [1.997, 10.311, -10.03], [6.005, 6.009, -9.611], [2.002, 6.01, -9.611], [4.002, 1.956, -8.42], [8.004, 1.956, -8.42], [3.999, 10.059, -8.42], [8.002, 10.059, -8.42], [0.002, 6.008, -8.137], [4.004, 6.008, -8.138], [0.001, 0.005, -7.045], [0.003, 3.921, -7.014], [0.003, 8.095, -7.015], [4.003, 12.011, -7.045], [4.005, 3.922, -7.015], [4.005, 8.095, -7.015], [6.005, -0.0, -5.725], [6.007, 3.97, -5.711], [6.006, 8.036, -5.711], [2.002, 12.006, -5.725], [2.005, 3.97, -5.711], [2.005, 8.036, -5.711], [6.003, 10.005, -4.164], [6.003, 2.001, -4.164], [6.003, 6.003, -4.164], [2.001, 10.005, -4.164], [2.001, 2.001, -4.164], [2.001, 6.003, -4.164], [8.004, 10.005, -2.616], [0.0, 2.001, -2.616], [0.0, 6.003, -2.616], [4.002, 10.005, -2.616], [4.002, 2.001, -2.616], [4.002, 6.003, -2.616], [0.0, 0.0, -1.308], [0.0, 4.002, -1.308], [0.0, 8.004, -1.308], [4.002, 12.006, -1.308], [4.002, 4.002, -1.308], [4.002, 8.004, -1.308], [6.003, 0.0, 0.0], [6.003, 4.002, 0.0], [6.003, 8.004, 0.0], [2.001, 12.006, 0.0], [2.001, 4.002, 0.0], [2.001, 8.004, 0.0], [6.003, 10.005, 1.549], [6.003, 2.001, 1.549], [6.003, 6.003, 1.549], [2.001, 10.005, 1.549], [2.001, 2.001, 1.549], [2.001, 6.003, 1.549], [8.004, 10.005, 3.098], [0.0, 2.001, 3.098], [0.0, 6.003, 3.098], [4.002, 10.005, 3.098], [4.002, 2.001, 3.098], [4.002, 6.003, 3.098], [0.0, 0.0, 4.406], [0.0, 4.002, 4.406], [0.0, 8.004, 4.406], [4.002, 12.006, 4.406], [4.002, 4.002, 4.406], [4.002, 8.004, 4.406], [6.002, 0.006, 5.716], [6.003, 3.984, 5.72], [6.004, 7.998, 5.702], [2.003, 12.012, 5.716], [2.002, 3.984, 5.72], [2.001, 7.997, 5.702], [2.0, 10.001, 7.244], [5.999, 10.001, 7.244], [2.0, 5.998, 7.248], [6.0, 5.998, 7.248], [1.999, 1.993, 7.29], [5.998, 1.992, 7.29], [8.002, 9.993, 8.785], [3.999, 9.972, 8.79], [8.002, 6.008, 8.793], [4.0, 6.014, 8.801], [8.0, 1.975, 8.865], [3.998, 1.982, 8.87], [8.004, 4.028, 10.096], [4.001, 4.04, 10.106], [4.0, 11.928, 10.124], [0.002, 8.01, 10.107], [8.002, 11.94, 10.144], [4.003, 7.999, 10.142], [1.994, 4.064, 11.437], [6.007, 4.065, 11.437], [6.022, 8.003, 11.431], [1.985, 8.002, 11.432], [5.988, 11.879, 11.469], [2.011, 11.878, 11.468], [2.033, 1.984, 12.835], [5.95, 1.984, 12.836], [6.101, 6.036, 13.081], [1.887, 6.034, 13.08], [6.021, 9.9, 13.198], [1.972, 9.9, 13.198], [7.992, 0.05, 15.006], [3.995, 6.117, 15.176], [7.996, 6.228, 15.227], [3.993, 9.504, 15.241], [3.989, 3.436, 15.272], [5.925, 7.811, 15.23], [2.061, 7.808, 15.23], [3.988, 0.208, 15.334], [7.997, 9.255, 15.384], [7.99, 3.298, 15.413], [2.039, 1.833, 15.401], [5.936, 1.832, 15.401], [7.994, 4.87, 17.392], [3.994, 4.831, 17.439], [5.972, 6.412, 17.395], [2.016, 6.409, 17.396], [2.022, 9.219, 17.412], [5.967, 9.22, 17.412], [3.992, 10.803, 17.474], [7.995, 10.748, 17.484], [1.964, 0.391, 17.511], [6.024, 0.391, 17.512], [5.991, 3.239, 17.533], [1.999, 3.241, 17.532], [7.997, 6.237, 19.581], [7.998, 0.201, 19.608], [3.996, 6.213, 19.608], [3.996, 0.24, 19.609], [3.996, 3.391, 19.604], [3.996, 9.409, 19.632], [7.997, 3.432, 19.57], [7.998, 9.368, 19.638], [6.014, 1.815, 19.677], [5.981, 7.808, 19.564], [1.974, 1.816, 19.676], [2.007, 7.807, 19.564], [6.005, 3.275, 21.767], [5.987, 9.194, 21.778], [1.986, 3.276, 21.766], [2.0, 9.192, 21.778], [1.986, 0.353, 21.766], [1.998, 6.435, 21.776], [6.0, 0.351, 21.767], [5.992, 6.436, 21.776], [3.99, 10.798, 21.779], [3.994, 4.832, 21.764], [7.994, 10.776, 21.778], [7.995, 4.852, 21.746], [3.993, 0.22, 23.947], [3.992, 6.224, 23.93], [7.996, 0.206, 23.944], [7.993, 6.232, 23.924], [7.995, 9.398, 23.947], [7.995, 3.43, 23.934], [3.992, 9.409, 23.943], [3.994, 3.414, 23.944], [1.994, 7.815, 23.974], [1.983, 1.817, 23.858], [5.987, 7.816, 23.974], [5.999, 1.816, 23.858]]}, "structure_relaxed_in_r2scan": {"lattice_angstrom": [[8.004, 0.0, 0.0], [0.0, 12.006, 0.0], [-0.005, -4.169, 40.929]], "species": ["Ga", "Ga", "Ga", "Ga", "Pt", "Pt", "Pt", "Pt", "Ga", "Ga", "Ga", "Ga", "Pt", "Pt", "Ga", "Ga", "Ga", "Ga", "Ga", "Ga", "Ga", "Ga", "Pt", "Pt", "P", "P", "P", "P", "In", "In", "In", "In", "In", "In", "P", "P", "P", "P", "P", "P", "Ga", "Ga", "Ga", "Ga", "Ga", "Ga", "P", "P", "P", "P", "P", "P", "In", "In", "In", "In", "In", "In", "P", "P", "P", "P", "P", "P", "Ga", "Ga", "Ga", "Ga", "Ga", "Ga", "P", "P", "P", "P", "P", "P", "In", "In", "In", "In", "In", "In", "P", "P", "P", "P", "P", "P", "Ga", "Ga", "Ga", "Ga", "Ga", "Ga", "P", "P", "P", "P", "P", "P", "In", "In", "In", "In", "In", "In", "P", "P", "P", "P", "P", "P", "Ga", "Ga", "Ga", "Ga", "Ga", "Ga", "P", "P", "P", "P", "P", "P", "In", "In", "In", "In", "In", "In", "In", "Ga", "Ga", "Ga", "Ga", "Pt", "Pt", "Ga", "Ga", "Ga", "Pt", "Pt", "Pt", "Pt", "Ga", "Ga", "Ga", "Ga", "Pt", "Pt", "Ga", "Ga", "Ga", "Ga", "Ga", "Ga", "Ga", "Ga", "Ga", "Ga", "Ga", "Ga", "Pt", "Pt", "Pt", "Pt", "Ga", "Ga", "Ga", "Ga", "Ga", "Ga", "Ga", "Ga", "Pt", "Pt", "Pt", "Pt", "Ga", "Ga", "Ga", "Ga", "Ga", "Ga", "Ga", "Ga", "Pt", "Pt", "Pt", "Pt"], "cartesian_positions_angstrom": [[1.994, 7.46, -14.945], [6.001, 4.55, -14.933], [6.002, 7.46, -14.945], [1.994, 4.55, -14.933], [3.997, 2.923, -14.801], [7.999, 9.09, -14.801], [8.0, 2.922, -14.802], [3.998, 9.084, -14.799], [5.998, 1.324, -14.702], [1.998, 10.681, -14.695], [1.996, 1.324, -14.702], [5.997, 10.682, -14.695], [5.99, 6.012, -12.952], [1.987, 6.012, -12.952], [8.001, 10.548, -12.724], [3.998, 10.545, -12.722], [8.0, 1.47, -12.719], [3.998, 1.469, -12.72], [-0.006, 4.296, -12.615], [3.996, 4.299, -12.618], [7.997, 7.723, -12.614], [3.995, 7.723, -12.61], [1.997, 0.006, -12.224], [5.999, 12.012, -12.224], [6.0, 4.111, -11.215], [1.998, 7.91, -11.209], [2.0, 4.111, -11.215], [6.002, 7.91, -11.21], [1.999, 1.715, -10.072], [6.0, 10.303, -10.071], [6.0, 1.714, -10.072], [1.997, 10.303, -10.071], [6.005, 6.009, -9.562], [2.002, 6.009, -9.562], [4.0, 1.963, -8.447], [8.002, 1.963, -8.449], [3.999, 10.053, -8.448], [8.001, 10.053, -8.447], [0.001, 6.006, -8.107], [4.003, 6.006, -8.108], [-0.002, 0.004, -7.069], [0.0, 3.906, -7.009], [0.0, 8.107, -7.009], [4.0, 12.01, -7.069], [4.002, 3.907, -7.008], [4.002, 8.107, -7.01], [6.002, 0.001, -5.735], [6.003, 3.969, -5.707], [6.003, 8.038, -5.708], [2.0, 12.007, -5.735], [2.001, 3.969, -5.707], [2.001, 8.038, -5.708], [6.003, 10.005, -4.164], [6.003, 2.001, -4.164], [6.003, 6.003, -4.164], [2.001, 10.005, -4.164], [2.001, 2.001, -4.164], [2.001, 6.003, -4.164], [8.004, 10.005, -2.616], [0.0, 2.001, -2.616], [0.0, 6.003, -2.616], [4.002, 10.005, -2.616], [4.002, 2.001, -2.616], [4.002, 6.003, -2.616], [0.0, 0.0, -1.308], [0.0, 4.002, -1.308], [0.0, 8.004, -1.308], [4.002, 12.006, -1.308], [4.002, 4.002, -1.308], [4.002, 8.004, -1.308], [6.003, 0.0, 0.0], [6.003, 4.002, 0.0], [6.003, 8.004, 0.0], [2.001, 12.006, 0.0], [2.001, 4.002, 0.0], [2.001, 8.004, 0.0], [6.003, 10.005, 1.549], [6.003, 2.001, 1.549], [6.003, 6.003, 1.549], [2.001, 10.005, 1.549], [2.001, 2.001, 1.549], [2.001, 6.003, 1.549], [8.004, 10.005, 3.098], [0.0, 2.001, 3.098], [0.0, 6.003, 3.098], [4.002, 10.005, 3.098], [4.002, 2.001, 3.098], [4.002, 6.003, 3.098], [0.0, 0.0, 4.406], [0.0, 4.002, 4.406], [0.0, 8.004, 4.406], [4.002, 12.006, 4.406], [4.002, 4.002, 4.406], [4.002, 8.004, 4.406], [6.002, 0.006, 5.718], [6.003, 3.984, 5.721], [6.003, 8.0, 5.706], [2.002, 12.012, 5.718], [2.001, 3.984, 5.721], [2.001, 8.0, 5.706], [1.999, 10.001, 7.248], [6.002, 10.001, 7.248], [2.001, 5.996, 7.246], [6.001, 5.996, 7.246], [2.0, 1.991, 7.294], [6.001, 1.991, 7.294], [8.003, 9.99, 8.79], [4.001, 9.976, 8.787], [8.003, 6.004, 8.788], [4.001, 6.005, 8.792], [8.002, 1.973, 8.867], [4.0, 1.978, 8.868], [8.002, 4.025, 10.1], [4.0, 4.031, 10.108], [4.0, 11.931, 10.13], [-0.001, 7.999, 10.101], [8.002, 11.939, 10.15], [4.001, 7.993, 10.116], [1.994, 4.064, 11.436], [6.005, 4.064, 11.435], [6.01, 7.994, 11.404], [1.992, 7.994, 11.403], [5.99, 11.875, 11.478], [2.009, 11.874, 11.478], [2.023, 1.987, 12.858], [5.966, 1.987, 12.858], [6.029, 6.039, 13.072], [1.962, 6.04, 13.073], [5.999, 9.874, 13.182], [1.995, 9.873, 13.181], [7.994, 0.076, 15.046], [3.994, 6.128, 15.144], [7.996, 6.17, 15.176], [3.994, 9.505, 15.216], [3.992, 3.466, 15.266], [5.949, 7.807, 15.233], [2.039, 7.806, 15.233], [3.992, 0.219, 15.382], [7.996, 9.294, 15.338], [7.993, 3.407, 15.338], [2.039, 1.87, 15.44], [5.943, 1.869, 15.439], [7.995, 4.872, 17.442], [3.993, 4.846, 17.442], [5.987, 6.43, 17.357], [2.0, 6.43, 17.357], [2.013, 9.205, 17.374], [5.974, 9.205, 17.375], [3.993, 10.791, 17.502], [7.996, 10.752, 17.512], [1.967, 0.401, 17.525], [6.019, 0.4, 17.525], [5.998, 3.238, 17.558], [1.988, 3.238, 17.559], [7.995, 6.227, 19.6], [7.995, 0.198, 19.612], [3.993, 6.206, 19.602], [3.993, 0.211, 19.616], [3.993, 3.422, 19.59], [3.993, 9.413, 19.636], [7.995, 3.439, 19.589], [7.995, 9.392, 19.641], [6.001, 1.815, 19.718], [5.984, 7.807, 19.576], [1.986, 1.815, 19.718], [2.003, 7.807, 19.576], [5.995, 3.282, 21.779], [5.994, 9.165, 21.802], [1.991, 3.282, 21.779], [1.994, 9.166, 21.802], [1.993, 0.355, 21.787], [1.994, 6.465, 21.806], [5.995, 0.355, 21.787], [5.992, 6.465, 21.806], [3.994, 10.768, 21.796], [3.994, 4.862, 21.769], [7.996, 10.763, 21.795], [7.995, 4.875, 21.763], [3.992, 0.205, 23.97], [3.993, 6.231, 23.954], [7.994, 0.198, 23.968], [7.995, 6.233, 23.952], [7.995, 9.406, 23.976], [7.994, 3.46, 23.972], [3.993, 9.41, 23.977], [3.993, 3.453, 23.975], [1.993, 7.821, 23.996], [1.988, 1.828, 23.846], [5.993, 7.821, 23.996], [5.998, 1.828, 23.847]]}}], "notes_on_the_results": {"notes": ["the search could add or remove atoms at the chemical potentials given, as if from a reservoir, and the interface energy includes what that gained; had the two crystals been their only source, with pure elements left over or the alloy's proportions shifted, the same cells would give 0.82 J/m², or less if those elements reacted in turn", "along (001) this ordered alloy is a stack of pure planes, and the search tried only three of each face's four endings, so which parent compound's layer meets the contact, and a surplus of up to a plane, may come from that limit or from only a slight preference"]}, "run_times": ["structure search with the learned potential PET-MAD, 5 runs (120 to 190 atoms): 458 to 851 s each on 16 vCPUs (AMD EPYC, Intel Xeon).", "r²SCAN relaxation in our DFT code, 2 runs (120 to 190 atoms): 95 to 332 s each on 16 vCPUs (AMD EPYC).", "r²SCAN single point in our DFT code (120 atoms): 533 s on 16 vCPUs (AMD EPYC).", "r²SCAN single point in our DFT code (190 atoms): 239 s on 60 vCPUs (Intel Xeon)."]}